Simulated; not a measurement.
{"series": "infrared bands: dissociative adsorption, as the site's atoms change (reaction: SiHCl₃(g) → SiHCl₂* + Cl*; crystal: Si; face: (110); cover of the other sites: H; site: two bonded surface atoms)", "what_changes": "the site's atoms", "about": "These values are gathered from the members' own records, and the series may have further members that aren't given here. A pair of members is compared in the methods that have both. The methods disagree on it if two put it in opposite orders, each by more than any stated margin, and it's otherwise too close to tell if one is within that margin. Signs are counted likewise. A percentage is null where the mean size is within the margin. Agreement between methods doesn't show that they're right.", "quantities": [{"quantity": "the harmonic wavenumber of the mean M–H stretch of MH, after the step, in cm⁻¹", "methods_and_checks": ["Plane-wave PAW DFT on slabs in VASP 6.6.1, with each method's force constants at its own minimum, for the atoms around the named group alone. In the quantity's name, M stands for an added group's central atom, A for one of the face's own atoms other than C, N, O or a chalcogen, and Hal for a halogen. A mean is over r²SCAN+rVV10's modes of that motion, by our code's assignment, whatever their phase or intensity, so neither it nor a highest mode need be where a member's band peaks. The other methods' modes are matched to those. Anharmonicity, which these values lack, lowers a stretch of H by about 4%, or more if it's hydrogen-bonded. Against 31 measured bands of groups on semiconductors, r²SCAN+rVV10's wavenumbers (with anharmonicity for stretches of H, and otherwise harmonic) are a median 0.6% off, or 12 cm⁻¹, with 12 too high. 30 are within 6%, and the worst is 7% off. Of 23 differences of 20 cm⁻¹ or more between like bands, 23 have the right sign, and their median error is 30%. That passed our marks, which were a median of 2.5%, nine in ten within 6%, four signs in five, and differences to 50%."], "members": [{"member": "at two bonded surface atoms (bare Ge and bare Ge)", "note": "Here it's the mean Si–H stretch of SiH on two Cl and Ge.", "r²SCAN+rVV10": 2253.0, "rev-vdW-DF2": 2175.0, "PBEsol": 2166.0}, {"member": "at two bonded surface atoms (bare Si and bare Si)", "note": "Here it's the mean Si–H stretch of SiH on two Cl and Si.", "r²SCAN+rVV10": 2257.0, "rev-vdW-DF2": 2180.0, "PBEsol": 2168.0}], "agreement": {"margin": 10.0, "all methods": {"on_each_member's_sign": {"agree": 2, "disagree": 0}, "on_each_pair's_order": {"agree": 0, "disagree": 0, "too_close_to_tell": 1}}, "rev-vdW-DF2 against r²SCAN+rVV10": {"on_each_member's_sign": {"agree": 2, "disagree": 0}, "on_each_pair's_order": {"agree": 0, "disagree": 0, "too_close_to_tell": 1}, "mean_difference": -77.5, "mean_absolute_difference_as_percent_of_the_mean_size": 3.4, "mean_absolute_difference_in_changes_between_members_as_percent_of_their_mean_size": null}, "PBEsol against r²SCAN+rVV10": {"on_each_member's_sign": {"agree": 2, "disagree": 0}, "on_each_pair's_order": {"agree": 0, "disagree": 0, "too_close_to_tell": 1}, "mean_difference": -88.0, "mean_absolute_difference_as_percent_of_the_mean_size": 3.9, "mean_absolute_difference_in_changes_between_members_as_percent_of_their_mean_size": null}}}, {"quantity": "the harmonic wavenumber of the highest heavy-atom stretch of Hal on M, after the step, in cm⁻¹", "methods_and_checks": ["Plane-wave PAW DFT on slabs in VASP 6.6.1, with each method's force constants at its own minimum, for the atoms around the named group alone. In the quantity's name, M stands for an added group's central atom, A for one of the face's own atoms other than C, N, O or a chalcogen, and Hal for a halogen. A mean is over r²SCAN+rVV10's modes of that motion, by our code's assignment, whatever their phase or intensity, so neither it nor a highest mode need be where a member's band peaks. The other methods' modes are matched to those. Anharmonicity, which these values lack, lowers a stretch of H by about 4%, or more if it's hydrogen-bonded. Against 31 measured bands of groups on semiconductors, r²SCAN+rVV10's wavenumbers (with anharmonicity for stretches of H, and otherwise harmonic) are a median 0.6% off, or 12 cm⁻¹, with 12 too high. 30 are within 6%, and the worst is 7% off. Of 23 differences of 20 cm⁻¹ or more between like bands, 23 have the right sign, and their median error is 30%. That passed our marks, which were a median of 2.5%, nine in ten within 6%, four signs in five, and differences to 50%."], "members": [{"member": "at two bonded surface atoms (bare Ge and bare Ge)", "note": "Here it's the highest heavy-atom stretch of Cl on Si.", "r²SCAN+rVV10": 567.0, "rev-vdW-DF2": 542.0, "PBEsol": 555.0}, {"member": "at two bonded surface atoms (bare Si and bare Si)", "note": "Here it's the highest heavy-atom stretch of Cl on Si.", "r²SCAN+rVV10": 561.0, "rev-vdW-DF2": 537.0, "PBEsol": 552.0}], "agreement": {"margin": 10.0, "all methods": {"on_each_member's_sign": {"agree": 2, "disagree": 0}, "on_each_pair's_order": {"agree": 0, "disagree": 0, "too_close_to_tell": 1}}, "rev-vdW-DF2 against r²SCAN+rVV10": {"on_each_member's_sign": {"agree": 2, "disagree": 0}, "on_each_pair's_order": {"agree": 0, "disagree": 0, "too_close_to_tell": 1}, "mean_difference": -24.5, "mean_absolute_difference_as_percent_of_the_mean_size": 4.3, "mean_absolute_difference_in_changes_between_members_as_percent_of_their_mean_size": null}, "PBEsol against r²SCAN+rVV10": {"on_each_member's_sign": {"agree": 2, "disagree": 0}, "on_each_pair's_order": {"agree": 0, "disagree": 0, "too_close_to_tell": 1}, "mean_difference": -10.5, "mean_absolute_difference_as_percent_of_the_mean_size": 1.9, "mean_absolute_difference_in_changes_between_members_as_percent_of_their_mean_size": null}}}, {"quantity": "the harmonic wavenumber of the highest heavy-atom stretch of Hal on A, after the step, in cm⁻¹", "methods_and_checks": ["Plane-wave PAW DFT on slabs in VASP 6.6.1, with each method's force constants at its own minimum, for the atoms around the named group alone. In the quantity's name, M stands for an added group's central atom, A for one of the face's own atoms other than C, N, O or a chalcogen, and Hal for a halogen. A mean is over r²SCAN+rVV10's modes of that motion, by our code's assignment, whatever their phase or intensity, so neither it nor a highest mode need be where a member's band peaks. The other methods' modes are matched to those. Anharmonicity, which these values lack, lowers a stretch of H by about 4%, or more if it's hydrogen-bonded. Against 31 measured bands of groups on semiconductors, r²SCAN+rVV10's wavenumbers (with anharmonicity for stretches of H, and otherwise harmonic) are a median 0.6% off, or 12 cm⁻¹, with 12 too high. 30 are within 6%, and the worst is 7% off. Of 23 differences of 20 cm⁻¹ or more between like bands, 23 have the right sign, and their median error is 30%. That passed our marks, which were a median of 2.5%, nine in ten within 6%, four signs in five, and differences to 50%."], "members": [{"member": "at two bonded surface atoms (bare Ge and bare Ge)", "note": "Here it's the highest heavy-atom stretch of Cl on Ge.", "r²SCAN+rVV10": 366.0, "rev-vdW-DF2": 349.0, "PBEsol": 358.0}, {"member": "at two bonded surface atoms (bare Si and bare Si)", "note": "Here it's the highest heavy-atom stretch of Cl on Si.", "r²SCAN+rVV10": 515.0, "rev-vdW-DF2": 495.0, "PBEsol": 506.0}], "agreement": {"margin": 10.0, "all methods": {"on_each_member's_sign": {"agree": 2, "disagree": 0}, "on_each_pair's_order": {"agree": 1, "disagree": 0}}, "rev-vdW-DF2 against r²SCAN+rVV10": {"on_each_member's_sign": {"agree": 2, "disagree": 0}, "on_each_pair's_order": {"agree": 1, "disagree": 0}, "mean_difference": -18.5, "mean_absolute_difference_as_percent_of_the_mean_size": 4.2, "mean_absolute_difference_in_changes_between_members_as_percent_of_their_mean_size": 2.0}, "PBEsol against r²SCAN+rVV10": {"on_each_member's_sign": {"agree": 2, "disagree": 0}, "on_each_pair's_order": {"agree": 1, "disagree": 0}, "mean_difference": -8.5, "mean_absolute_difference_as_percent_of_the_mean_size": 1.9, "mean_absolute_difference_in_changes_between_members_as_percent_of_their_mean_size": 0.7}}}]}